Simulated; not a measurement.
{"formula": "SrI2", "space_group": "Pbca", "property": "refractive index and optical absorption", "method": {"name": "r²SCAN with spin–orbit coupling, by independent particles, with the shift that would give HSE06's gap without the coupling, and without excitons, local fields or phonons", "program": "dft", "known_error": "In our tests it missed 15 measured gaps of compounds of Tl, Pb or Bi by 0.4 eV on average, mostly too low, and eight refractive indices were 4% too high."}, "notes": ["Each transition is smeared by 0.1 eV, which limits how well an onset is placed.", "The onsets rest on HSE06's gap, which is too narrow in such halides, and leave out excitons, which lower a real edge and so take back part of that error. In our tests on five, that gap lay from 1.5 eV under the measured edge of absorption to 0.3 above it.", "The remaining notes are on the crystal's structure and ground state.", "The gap of a halide in r²SCAN+rVV10 is typically 25 to 35% too narrow, by our tests.", "With spin–orbit coupling a gap in r²SCAN+rVV10 is usually too narrow, so it needn't be nearer the real one than the gap without."], "caution": "The crystal's structure or ground state is in some doubt; see the notes after the results.", "values": {"refractive_index_at_long_wavelengths": 1.97, "electronic_permittivity": 3.86, "refractive_index_at_589_nm": 2.02, "refractive_index_at_589_nm_by_polarisation": {"along a": 2.02, "along b": 2.02, "along c": 2.03}, "birefringence_at_long_wavelengths": 0.013, "birefringence_at_589_nm": 0.014, "abbe_number": 23, "onset_of_direct_absorption_at_1_per_μm_eV": 4.78, "onset_above_band_gap_eV": 0.16, "onset_of_direct_absorption_at_10_per_μm_eV": 5.12, "direct_absorption_at_589_nm_per_μm": 0, "efficiency_of_an_ideal_solar_cell_0.5_μm_thick_by_direct_absorption_percent": 0.0}, "measured": ["Measured on SrI2 (Pbca): refractive index 2.05 (at 435 nm, Eu-doped scintillator, at emission maximum).", "Measured on SrI2 (Pbca): refractive index 2.05 (at 435 nm, Eu-doped)."], "structure": {"cell": {"a": 7.89, "b": 15.143, "c": 8.273}, "sites": [["Sr", "8c", 0.222, 0.109, 0.0521], ["I", "8c", 0.0069, 0.0365, 0.7298], ["I", "8c", 0.168, 0.7008, 0.3962]], "relaxed_in": "r²SCAN+rVV10", "starting_structure": "a measured one from the Crystallography Open Database"}, "ground_state": {"method": "r²SCAN+rVV10", "program": "dft", "energy_above_hull_meV_per_atom": 0, "magnetic_order": "none"}, "notes_on_the_results": {"notes": ["Every transition is moved up by 0.46 eV, which without the coupling would make the least direct gap 4.94 eV, as in HSE06. The coupling narrows r²SCAN's least direct gap by 0.29 eV, to 4.19 eV, which the shift makes 4.65 eV. It narrows r²SCAN's band gap by 0.32 eV, and the same change turns the 4.94 eV in HSE06 into 4.62 eV.", "The polarisations' onsets lie close together: their spread, from where one reaches 1 per μm to where all do, is 0.07 eV.", "Up to 12 eV, the mean ε₂, smoothed by 0.1 eV, has a peak of 7.3 at 6.6 eV.", "Without the coupling, by the same functional and shift, absorption would reach 1 per μm at 5.03 eV, which is 0.09 eV above its band gap of 4.94 eV; the spread between polarisations would be 0.08 eV; the index at 589 nm would be 2.02; the Abbe number would be 23.9; a film's efficiency would be 0.0%.", "The remaining notes are on the crystal's structure and ground state.", "The ground state's band edges weren't searched for again with spin–orbit coupling, so its gap with that may be too wide."]}, "run_times": {"this_property": ["r²SCAN single point, 2 runs (24 atoms): 23 s (12 k-points) and 47 s (48 k-points) on 4 vCPUs.", "r²SCAN single point with band energies, 3 runs (24 atoms, 12 k-points): from 20 s (bands at 8 k-points) to 89 s (bands at 51 k-points) on 4 vCPUs, summing to 2.6 min.", "HSE06 single point with band energies (24 atoms, 8 k-points, bands at 6 k-points): 34 s on 32 vCPUs (AMD EPYC).", "r²SCAN+SOC single point with band energies (24 atoms, 12 k-points, with a search for the band edges over many further k-points): 26 s on 16 vCPUs (AMD EPYC).", "r²SCAN+SOC single point with independent-particle optics (24 atoms, 32 k-points, 256-point k-mesh for the optics, 760 bands): 13 min on 16 vCPUs (AMD EPYC).", "r²SCAN single point with independent-particle optics (24 atoms, 32 k-points, 256-point k-mesh for the optics, 380 bands): 2.4 min on 16 vCPUs (AMD EPYC).", "r²SCAN single point with independent-particle optics (24 atoms, 18 k-points, 380 bands, k·p interpolation between the k-points): 13 min on 4 vCPUs (Intel Xeon).", "Together these used 5.7 vCPU-hours."]}}